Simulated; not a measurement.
{"formula": "USe2O7", "space_group": "P-1", "property": "effective masses", "method": {"name": "r²SCAN+rVV10 without spin–orbit coupling or phonons, as the bare bands' conductivity masses, averaged over each edge's carriers at 300 K", "program": "The DFT code and BoltzTraP2 26.3.1"}, "notes": ["A carrier's mass is the harmonic mean over directions.", "The distance to the next band is the least at one k-point, among the states within 0.1 eV of the edge.", "A density-of-states mass gives the effective density of states at 300 K, and can lie under the conductivity mass where a band isn't parabolic.", "Values are capped at 50 mₑ. A heavier mass is only rough, and the interpolation's noise can make it far too light.", "In reality an actinide's 5f bands are much changed by spin–orbit coupling and by correlation, which are left out, so the figures for any edge that is made of them are only a rough guide.", "Coordinates of k are in the reciprocal axes of the conventional cell.", "The remaining notes are on the crystal's structure and ground state.", "Where empty 5f levels set the gap, that in r²SCAN+rVV10 can be far narrower than a hybrid functional's, and we haven't tested it against measurement.", "With spin–orbit coupling a gap in r²SCAN+rVV10 is usually too narrow, so it needn't be nearer the real one than the gap without."], "caution": "Some of these results are doubtful; see the notes after them.", "values": {"electron_mass_mₑ": "over 50", "electron_masses_by_direction_mₑ": {"at 18° from a": "over 50", "at 15° from [110]": "over 50", "normal to the ab plane": "over 50"}, "electron_mass_within_layers_mₑ": "over 50", "electron_density_of_states_mass_mₑ": 28, "effective_density_of_conduction_states_at_300_K_per_cm3": 3.7e+21, "conduction_bottom_at": "zone-boundary point k = (0, 0, 0.5)", "distance_to_the_next_conduction_band_eV": 0.0, "hole_mass_mₑ": 2.4, "hole_masses_by_direction_mₑ": {"at 2° from [1−10]": 1.4, "at 21° from [110]": 2.9, "at 7° from the normal to the ab plane": 4.5}, "hole_mass_within_layers_mₑ": 1.9, "hole_density_of_states_mass_mₑ": 2.2, "effective_density_of_valence_states_at_300_K_per_cm3": 8.2e+19, "valence_top_at": "Γ", "distance_to_the_next_valence_band_eV": 0.06}, "structure": {"cell": {"a": 6.691, "b": 9.386, "c": 11.333, "alpha": 109.56, "beta": 92.92, "gamma": 94.12}, "sites": [["U", "2i", 0.0735, 0.4541, 0.2621], ["U", "2i", 0.3702, 0.8482, 0.26], ["Se", "2i", 0.0109, 0.133, 0.3829], ["Se", "2i", 0.1565, 0.2484, 0.8491], ["Se", "2i", 0.432, 0.5406, 0.8459], ["Se", "2i", 0.4636, 0.2673, 0.3859], ["O", "2i", 0.0182, 0.3488, 0.0993], ["O", "2i", 0.0419, 0.6858, 0.2098], ["O", "2i", 0.0674, 0.7495, 0.6875], ["O", "2i", 0.0977, 0.9959, 0.2626], ["O", "2i", 0.1338, 0.5651, 0.4225], ["O", "2i", 0.2472, 0.232, 0.4652], ["O", "2i", 0.2647, 0.5061, 0.7229], ["O", "2i", 0.286, 0.1803, 0.723], ["O", "2i", 0.3061, 0.4289, 0.9286], ["O", "2i", 0.3438, 0.8719, 0.4205], ["O", "2i", 0.3471, 0.3104, 0.2676], ["O", "2i", 0.3923, 0.8169, 0.0978], ["O", "2i", 0.39, 0.5772, 0.2181], ["O", "2i", 0.4749, 0.9066, 0.6884]], "relaxed_in": "r²SCAN+rVV10", "starting_structure": "a calculated one from the Materials Project"}, "ground_state": {"method": "r²SCAN+rVV10", "program": "dft", "energy_above_hull_meV_per_atom": 2, "magnetic_order": "none"}, "notes_on_the_results": {"notes": ["The conduction band comes within 0.02 eV of its bottom at Γ too.", "Electrons, whose edge lies at the zone-boundary point k = (0, 0, 0.5): 94 mₑ at 18° from a, 130 at 15° from [110] and 3000 normal to the ab plane, with a harmonic mean of 160. Within the layers the mass runs from 94 mₑ at 18° from a to 130 at 15° from [110], with a harmonic mean of 110. Their band comes within 0.02 eV of that edge at Γ, where the gap counts as direct. Their density-of-states mass, with all bands and valleys, is 27.8 mₑ. At the edge's own wavevector, the next band lies 0.01 eV higher. Among the states within 0.1 eV of the edge, that vertical distance falls to zero.", "The remaining notes are on the crystal's structure and ground state.", "The ground state's band edges weren't searched for again with spin–orbit coupling, so its gap with that may be too wide."], "on_the_method": {"known_error": "We have no test on bands as narrow as its electrons', whose masses depend strongly on the functional, and whose real carriers often hop as small polarons."}}, "run_times": {"this_property": ["r²SCAN+rVV10 single point with band energies, 4 runs (40 atoms, 18 k-points): from 33 s (bands at 50 k-points) to 2.5 min (bands at 320 k-points) on 16 vCPUs, summing to 5.9 min.", "BoltzTraP2, band interpolation and Boltzmann transport (40 atoms, 23 bands, 214 irreducible k-points): 5 s on 4 vCPUs (AMD EPYC).", "Together these used 94 vCPU-minutes."]}}